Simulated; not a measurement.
{"compound": "Rh2(C11H19N2)4", "formula": "C44H76N8Rh2", "g_per_mol": 923.0, "ligands_with_charges_guessed_from_their_bond_lengths": {"C11H19N2": "CC(C)(C)c1cc(C(C)(C)C)[n-]n1, bound by 2 N to 2 metal atoms"}, "crystal": "The start is a measured structure (at 153 K, McCarty et al., 2012, doi:10.1039/c1dt11649e; COD 7017908). As it's used here, it's in C2/c and is made of molecules, with 2 C44H76N8Rh2 in a primitive cell.", "method": "Plane-wave PAW DFT in VASP 6.6.1, at 520 eV, without spin–orbit coupling. rev-vdW-DF2 relaxed the crystal, with its cell and in its starting symmetry unless a mode at Γ proved clearly unstable, and the free molecule. r²SCAN-D4, r²SCAN+rVV10 and, in all but the dearest crystals, PBE0-D4 are single points on those structures. The compound is taken to stay this crystal and to evaporate whole: melting, other crystal forms, the loss of a ligand and decomposition weren't calculated, so a value doesn't show that it can be sublimed. Each molecule is in a cube that keeps it over 9 Å from its images, with a dipole correction. The crystal's k-mesh is 2×2×1 for its energies, in a primitive cell of 10.9×10.9×21.0 Å, and repeats over at least 10.5 Å for its relaxation. PBE0's exact exchange is cut off at 7 Å in both phases. No other size of molecule was tried in the vapour. Every method shares rev-vdW-DF2's harmonic vibrations. The crystal has no thermal expansion or disorder, which overstates the entropy of sublimation and the pressure. The gas is ideal, with one conformer and any mirror image. Above its melting point the real pressure is the liquid's, which is lower. The vibrations come from finite differences, of 0.007 Å in the gas and 0.015 Å in the crystal, in a cell of 260 atoms at one k-point, with Phonopy and no dipole–dipole correction. Imaginary modes count as real, and none as under 8 cm⁻¹. By our own approximation, each group that can turn has a weak further spring, so that its entropy tends to a free rotor's and doesn't grow without limit.", "known_errors": ["In a check against measurements, rev-vdW-DF2 met our marks for enthalpies and temperatures, but missed our mark for changes between like compounds. They're mostly halides, carbonyls, cyclopentadienyls and β-diketonates, with no amide or alkoxide. Some vibrations, single points and gases' shapes were redone after its first scores.", "On 69 measured crystals the enthalpy's mean error was 13% in rev-vdW-DF2, 13% in r²SCAN-D4, 19% in r²SCAN+rVV10 and 11% in PBE0-D4, with biases of +8%, +3%, +17% and +3%. Part of that is the measurements', as two of one compound differ by 13% on average, in the 39 that have several. In rev-vdW-DF2 the change between 92 like pairs was off by 14 kJ/mol (81% of its mean size), with the right sign in 40 of the 53 changes of 10 kJ/mol or more.", "On 29, the kelvins at which a measured pressure is reached were off by 8%, 12%, 8% and 12%, in that order of methods, and the pressures by a mean 1.0, 1.6, 1.0 and 1.7 powers of ten. For the 16 metal-organics, hypothetical packings included, log10 of the calculated pressure over the measured one averaged +1.2, +1.9, +0.1 and +2.4, and 9 M(acac)3's entropies of sublimation were 12 to 20% too high, which r²SCAN+rVV10's high enthalpies offset.", "Hypothetical packings were off by 24% in 25 enthalpies and 15% in 6 temperatures, in rev-vdW-DF2. The worst temperature, ZrBr4's, was off by -44%.", "A second DFT program, our DFT code, repeated 44 early crystals' static energies on the same structures. It differed by a mean 1.5% in r²SCAN+rVV10, but was always lower in rev-vdW-DF2: by 4 to 7% for compounds with carbon, and by up to 18% for halides.", "In small crystals, 680 eV (six tested) or finer grids (five) moved the static energies by 0.6% at most. Another 3 Å on the least vacuum and the mesh's least repeat (eleven) moved them by up to 0.3%, or 2% in SbI3. A larger cell for the vibrations moved six crystals' entropies by up to 1.6%, and their lowest optical modes by up to 7%, but in 39 whose first cell had forces of over 0.04 eV/Å it moved the entropy by up to 6%, and in 17 of those a low mode by 10 to 58%. ", "For a random 30 early molecules of over 35 atoms, a longer search of the gas's shapes, from another seed, gained at most 0.6 kJ/mol (0.3% of the static energy). "], "spin": {"net_unpaired_electrons": "0", "about": "The lowest that was found in r²SCAN, for the molecule in its starting shape. It's held in both phases, with the crystal's molecules parallel. The others may differ in a metal's own spin, and so needn't be a ladder of couplings. The monomer's spin was chosen separately.", "others_in_kJ_per_mol_above_it": {"2": 112, "4": 311, "6": 545}}, "sublimation": [{"change": "Rh2(C11H19N2)4, crystal → Rh2(C11H19N2)4, gas", "static_energy_kJ_per_mol": {"rev-vdW-DF2": 183.1, "r²SCAN-D4": 156.5, "r²SCAN+rVV10": 186.8, "PBE0-D4": 152.6, "range": "34.2 kJ/mol, 20% of their mean size"}, "enthalpy_at_298_K_kJ_per_mol": {"rev-vdW-DF2": 180.8, "r²SCAN-D4": 154.3, "r²SCAN+rVV10": 184.5, "PBE0-D4": 150.4, "range": "34.1 kJ/mol, 20% of their mean size"}, "entropy_at_298_K_and_1_bar_J_per_mol_K": 252, "zero_point_change_kJ_per_mol": -1.1}, {"change": "1/2 Rh2(C11H19N2)4, crystal → RhC22H38N4 (the monomer), gas", "static_energy_kJ_per_mol": {"rev-vdW-DF2": 323.5, "r²SCAN-D4": 313.6, "r²SCAN+rVV10": 334.1, "PBE0-D4": 308.8, "range": "25.3 kJ/mol, 8% of their mean size"}, "enthalpy_at_298_K_kJ_per_mol": {"rev-vdW-DF2": 318.2, "r²SCAN-D4": 308.3, "r²SCAN+rVV10": 328.7, "PBE0-D4": 303.4, "range": "25.3 kJ/mol, 8% of their mean size"}, "entropy_at_298_K_and_1_bar_J_per_mol_K": 322, "zero_point_change_kJ_per_mol": -6.2}], "vapour_pressure_over_the_crystal": {"°C": [25, 275, 325, 375], "log10_Pa": {"r²SCAN-D4": [-8.9, 3.3, 4.5, 5.5], "r²SCAN+rVV10": [-14.2, 0.5, 1.9, 3.1], "PBE0-D4": [-8.2, 3.7, 4.9, 5.8]}, "K_at_which_it_is_133_Pa_(1_Torr)": {"rev-vdW-DF2": 595, "r²SCAN-D4": 506, "r²SCAN+rVV10": 608, "PBE0-D4": 492, "range": "116 K, 21% of their mean size"}, "share_of_the_molecules_there": {"Rh2(C11H19N2)4": {"rev-vdW-DF2": 1.0, "r²SCAN-D4": 1.0, "r²SCAN+rVV10": 1.0, "PBE0-D4": 1.0}, "RhC22H38N4 (the monomer)": {"rev-vdW-DF2": 3.6e-09, "r²SCAN-D4": 5.3e-13, "r²SCAN+rVV10": 1.6e-09, "PBE0-D4": 2.6e-13}}}, "parts_of_the_first_static_energy_kJ_per_mol": {"parting_the_rigid_molecules_in_rev-vdW-DF2": 188.3, "their_relaxing_in_the_gas_in_rev-vdW-DF2": -5.1, "the_D4_term_of_r²SCAN-D4": 124.6, "the_D4_term_of_PBE0-D4": 181.3}, "in_rev-vdW-DF2": {"mean_bonds_Å": {"measured": {"Rh–N": 2.061, "Rh to Rh (bridged, and perhaps no bond)": 2.305}, "relaxed_crystal": {"Rh–N": 2.059, "Rh to Rh (bridged, and perhaps no bond)": 2.315}, "gas": {"Rh–N": 2.06, "Rh to Rh (bridged, and perhaps no bond)": 2.314}}, "crystal": {"density_g_per_cm3": 1.32, "short_contacts_between_molecules_Å": {"H···H": 2.14, "C···H": 2.88, "C···C": 3.52}, "lowest_optical_modes_at_Γ_cm-1": "13 14 15 25 30 33 43 44 48 49 51 56", "space_group": "C2/c", "hall_symbol": "-C 2yc", "cell_Å_and_degrees": [15.737, 14.976, 21.009, 90.0, 110.27, 90.0], "fractional_sites": "Rh 0.0408 0.7500 0.3077; N 0.0178 0.8833 0.2849; N 0.1400 0.7575 0.2646; N 0.0916 0.7438 0.1969; N 0.0301 0.6161 0.2829; C 0.0000 0.0248 0.2500; C 0.2375 0.7537 0.2090; C 0.0000 0.4747 0.2500; C 0.0280 0.9687 0.3070; C 0.2288 0.7647 0.2728; C 0.1497 0.7403 0.1625; C 0.0501 0.5307 0.3034; C 0.5920 0.5872 0.3945; C 0.6169 0.4273 0.4285; C 0.4595 0.4925 0.3940; C 0.8933 0.2552 0.3396; C 0.8053 0.3939 0.3429; C 0.7821 0.2539 0.4007; C 0.1261 0.6081 0.0896; C 0.1880 0.7491 0.0569; C 0.0259 0.7418 0.0471; C 0.1305 0.5711 0.4264; C 0.2145 0.5031 0.3558; C 0.1052 0.4116 0.3915; C 0.5502 0.4934 0.3808; C 0.8014 0.2910 0.3389; C 0.1219 0.7112 0.0892; C 0.1238 0.5050 0.3690; H 0.0000 0.0974 0.2500; H 0.7999 0.2542 0.1979; H 0.0000 0.4021 0.2500; H 0.6559 0.5896 0.3840; H 0.6067 0.6054 0.4481; H 0.0461 0.1383 0.3631; H 0.6838 0.4312 0.4229; H 0.6254 0.4423 0.4818; H 0.0924 0.8580 0.4182; H 0.4111 0.5394 0.3597; H 0.4697 0.5121 0.4468; H 0.9284 0.9256 0.3844; H 0.8909 0.1822 0.3329; H 0.9468 0.2711 0.3882; H 0.9129 0.2855 0.2989; H 0.7384 0.4220 0.3375; H 0.8263 0.4223 0.3022; H 0.8546 0.4156 0.3920; H 0.8323 0.2797 0.4480; H 0.2145 0.7744 0.4000; H 0.2854 0.6805 0.4023; H 0.0818 0.5799 0.1152; H 0.1955 0.5850 0.1175; H 0.1050 0.5815 0.0374; H 0.6896 0.3227 0.0594; H 0.1668 0.7293 0.0032; H 0.2574 0.7244 0.0824; H 0.0225 0.8147 0.0397; H 0.9766 0.7227 0.0713; H 0.0046 0.7099 0.9967; H 0.1417 0.6399 0.4123; H 0.1880 0.5533 0.4723; H 0.0683 0.5704 0.4392; H 0.2265 0.5672 0.3345; H 0.2144 0.4500 0.3195; H 0.2714 0.4903 0.4034; H 0.1029 0.3604 0.3532; H 0.0403 0.4101 0.4006; H 0.1598 0.3931 0.4389"}, "gas": {"Rh2(C11H19N2)4": {"search": "The learned potential OrbMol-v2 relaxed 40 shaken starts, with any groups turned, and no other isomer tried. DFT relaxed the shape that it has in the crystal's start, and the potential's lowest. They ended within 0.3 kJ/mol.", "ligand_atoms_at_bonding_distance": "Rh has 4 N (×2)", "dipole_D": 0.0, "symmetry_within_0.3_Å": {"symmetry_number": 8, "is_chiral": true}, "lowest_modes_cm-1": "26 26 31 31 40 42 42 46 61 73 73 73", "structure_Å": "Rh -1.131 0.133 -0.204; Rh 1.131 -0.133 0.204; N -0.720 1.586 1.196; N 0.546 1.249 1.615; N -1.076 -1.219 1.350; N 0.255 -1.560 1.402; N -0.243 1.374 -1.587; N 1.065 1.406 -1.164; N -0.600 -1.432 -1.434; N 0.774 -1.403 -1.378; C -0.180 2.920 2.896; C -0.846 -2.863 2.834; C 0.846 2.863 -2.834; C 0.180 -2.920 -2.896; C -1.169 2.615 1.947; C 0.883 2.033 2.661; C -1.759 -1.984 2.229; C 0.412 -2.572 2.282; C -0.391 2.236 -2.616; C 1.738 2.320 -1.895; C -0.981 -2.363 -2.335; C 1.267 -2.285 -2.274; C -2.934 4.139 2.853; C -3.543 2.453 1.113; C -2.064 4.399 0.508; C 2.491 3.056 4.282; C 3.309 1.346 2.654; C 1.753 0.663 4.512; C -3.832 -2.981 3.210; C -3.212 -0.582 3.636; C -4.029 -1.306 1.367; C 1.745 -4.381 1.278; C 1.748 -4.072 3.773; C 2.928 -2.419 2.321; C -1.545 1.139 -4.493; C -1.720 3.631 -4.210; C -2.910 2.119 -2.618; C 3.805 3.422 -2.772; C 3.012 3.824 -0.421; C 4.011 1.605 -1.070; C -3.396 -1.640 -2.364; C -2.692 -3.842 -1.365; C -2.619 -3.488 -3.853; C 3.061 -3.706 -3.281; C 3.630 -2.160 -1.404; C 3.004 -1.221 -3.655; C -2.429 3.382 1.615; C 2.112 1.784 3.508; C -3.204 -1.723 2.592; C 1.707 -3.342 2.422; C -1.642 2.290 -3.465; C 3.139 2.774 -1.549; C -2.416 -2.814 -2.488; C 2.734 -2.351 -2.635; H -0.227 3.689 3.659; H -1.069 -3.617 3.581; H 1.069 3.617 -3.581; H 0.227 -3.689 -3.659; H -3.163 3.444 3.676; H -3.851 4.695 2.604; H -2.189 4.866 3.212; H -4.412 3.045 0.782; H -3.202 1.850 0.256; H -3.875 1.767 1.906; H -1.305 5.109 0.874; H -2.955 4.971 0.197; H -1.646 3.885 -0.371; H 3.386 2.868 4.896; H 1.683 3.372 4.958; H 2.712 3.887 3.594; H 4.158 1.073 3.302; H 3.060 0.465 2.041; H 3.634 2.153 1.982; H 0.931 0.986 5.170; H 2.624 0.411 5.140; H 1.422 -0.243 3.982; H -3.804 -3.826 2.504; H -4.884 -2.784 3.472; H -3.310 -3.282 4.131; H -2.714 0.316 3.236; H -2.670 -0.889 4.544; H -4.246 -0.321 3.918; H -4.103 -2.127 0.639; H -5.049 -1.023 1.675; H -3.579 -0.436 0.861; H 1.659 -3.886 0.298; H 0.904 -5.086 1.371; H 2.686 -4.956 1.306; H 1.680 -3.361 4.611; H 2.693 -4.630 3.869; H 0.922 -4.795 3.866; H 2.967 -1.716 3.166; H 2.908 -1.834 1.386; H 3.856 -3.014 2.323; H -1.430 0.170 -3.983; H -0.670 1.280 -5.146; H -2.449 1.106 -5.124; H -1.748 4.477 -3.505; H -2.633 3.665 -4.826; H -0.859 3.770 -4.882; H -2.869 1.192 -2.023; H -3.797 2.060 -3.269; H -3.044 2.965 -1.927; H 3.873 2.710 -3.611; H 4.825 3.749 -2.514; H 3.247 4.306 -3.114; H 2.486 3.400 0.448; H 2.436 4.695 -0.769; H 4.009 4.171 -0.100; H 4.991 1.978 -0.729; H 3.540 1.078 -0.225; H 4.180 0.878 -1.878; H -3.246 -1.095 -1.418; H -4.435 -2.009 -2.376; H -3.272 -0.929 -3.194; H -2.499 -3.399 -0.376; H -2.034 -4.717 -1.475; H -3.740 -4.186 -1.403; H -1.980 -4.377 -3.963; H -2.389 -2.793 -4.677; H -3.666 -3.814 -3.959; H 2.840 -4.538 -2.593; H 4.131 -3.749 -3.541; H 2.486 -3.861 -4.207; H 3.513 -2.991 -0.694; H 3.388 -1.221 -0.879; H 4.688 -2.110 -1.708; H 2.723 -0.242 -3.235; H 2.409 -1.377 -4.568; H 4.071 -1.196 -3.934"}, "RhC22H38N4 (the monomer)": {"search": "The learned potential OrbMol-v2 relaxed 56 shaken starts, with its groups turned and its ligands swung about the metal. DFT relaxed the shape that it has in the crystal's start, and the potential's lowest. The second ended lower, by 9.7 kJ/mol. A longer search with the potential, from another seed, then proposed a form. DFT relaxed that, which gained under 0.3 kJ/mol, if anything.", "net_unpaired_electrons": 1, "ligand_atoms_at_bonding_distance": "Rh has 4 N", "dipole_D_in_r²SCAN": 0.04, "symmetry_within_0.3_Å": {"symmetry_number": 4}, "lowest_modes_cm-1": "9 13 13 14 15 20 25 57 72 84 95 109", "structure_Å": "Rh -0.011 0.003 -0.011; N -1.151 0.885 1.361; N 1.138 -0.881 -1.374; N -1.437 -0.444 1.303; N 1.424 0.448 -1.316; C -2.724 0.462 2.858; C 2.749 -0.468 -2.833; C -1.913 1.474 2.296; C 1.923 -1.477 -2.286; C -2.390 -0.744 2.199; C 2.400 0.741 -2.189; C -2.774 3.332 3.721; C -0.371 3.297 2.985; C -2.194 3.735 1.308; C 2.079 -3.739 -1.270; C 2.869 -3.356 -3.625; C 0.413 -3.274 -3.096; C -3.557 -2.600 1.032; C -3.963 -2.196 3.480; C -1.745 -3.090 2.707; C 3.453 2.647 -0.991; C 1.776 3.061 -2.820; C 4.059 2.171 -3.384; C -1.818 2.953 2.582; C 1.828 -2.955 -2.573; C -2.916 -2.150 2.360; C 2.926 2.147 -2.350; H -3.460 0.586 3.646; H 3.507 -0.598 -3.599; H -3.820 3.108 3.457; H -2.700 4.411 3.927; H -2.527 2.791 4.648; H -0.076 2.750 3.895; H -0.277 4.377 3.183; H 0.333 3.027 2.183; H -2.118 4.819 1.491; H -1.522 3.474 0.477; H -3.226 3.507 0.998; H 1.998 -4.822 -1.456; H 1.345 -3.461 -0.499; H 3.085 -3.529 -0.874; H 2.797 -4.436 -3.830; H 3.892 -3.145 -3.277; H 2.708 -2.820 -4.574; H 0.207 -2.725 -4.029; H -0.350 -2.989 -2.357; H 0.316 -4.353 -3.300; H -2.822 -2.569 0.214; H -4.398 -1.943 0.760; H -3.936 -3.631 1.123; H -3.533 -1.884 4.444; H -4.343 -3.223 3.594; H -4.820 -1.542 3.254; H -1.268 -2.790 3.653; H -0.979 -3.067 1.917; H -2.107 -4.125 2.812; H 4.277 2.011 -0.632; H 2.656 2.632 -0.233; H 3.827 3.680 -1.085; H 0.950 3.054 -2.093; H 1.380 2.725 -3.791; H 2.135 4.097 -2.931; H 3.708 1.830 -4.371; H 4.898 1.530 -3.073; H 4.440 3.198 -3.498"}}}, "run_times": ["r²SCAN single point on a molecule, to choose its spin, in VASP, 5 runs (130 atoms): 132 to 812 s each on 32 vCPUs (AMD EPYC, Intel Xeon).", "rev-vdW-DF2 relaxation of a crystal and its cell in VASP (260 atoms): 1,056 s on 32 vCPUs (Intel Xeon).", "rev-vdW-DF2 force constants of a crystal by finite differences in VASP, 14 runs (260 atoms): 2,238 to 3,030 s each on 32 vCPUs (AMD EPYC, Intel Xeon).", "phonons and free energies from the force constants, in Phonopy (260 atoms): 14 s on 4 vCPUs (Intel Xeon).", "single points on a crystal, up to r²SCAN+rVV10, in VASP (260 atoms): 2,331 s on 32 vCPUs (AMD EPYC).", "single points on a crystal, up to PBE0, in VASP (260 atoms): 12,517 s on 32 vCPUs (AMD EPYC).", "rev-vdW-DF2 single point on a molecule in its crystal's shape, in VASP (130 atoms): 474 s on 32 vCPUs (AMD EPYC).", "a search of a molecule's shapes, with the learned potential OrbMol-v2, 5 runs (65 to 130 atoms): 408 to 777 s each on 8 vCPUs (Intel Xeon).", "rev-vdW-DF2 relaxation of a molecule in VASP, 2 runs (130 atoms): 2,249 to 3,857 s each on 32 vCPUs (AMD EPYC, Intel Xeon).", "rev-vdW-DF2 force constants of a molecule by finite differences in VASP, 18 runs (130 atoms): 1,431 to 5,007 s each on 32 vCPUs (AMD EPYC, Intel Xeon).", "single points on a molecule, up to r²SCAN+rVV10, in VASP (130 atoms): 1,115 s on 32 vCPUs (AMD EPYC).", "single points on a molecule, up to PBE0, in VASP (130 atoms): 1,154 s on 32 vCPUs (AMD EPYC).", "r²SCAN single point on a molecule, to choose its spin, in VASP, 2 runs (65 atoms): 115 to 206 s each on 16 vCPUs (AMD EPYC).", "rev-vdW-DF2 relaxation of a molecule in VASP, 6 runs (65 atoms): 2,384 to 27,433 s each on 16 vCPUs (AMD EPYC, Intel Xeon).", "single points on a molecule, up to r²SCAN+rVV10, in VASP, 2 runs (65 atoms): 1,491 to 4,857 s each on 16 vCPUs (AMD EPYC).", "rev-vdW-DF2 force constants of a molecule by finite differences in VASP, 4 runs (65 atoms): 3,841 to 5,530 s each on 16 vCPUs (AMD EPYC).", "single points on a molecule, up to PBE0, in VASP (65 atoms): 1,010 s on 16 vCPUs (AMD EPYC)."]}